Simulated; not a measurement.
{"series": "Ions by the loss of O from SnOIₙ, in the gas", "what_changes": "the number of I ligands, n", "about": "These values are gathered from the members' own records, and the series may have further members that aren't given here. A pair of members is compared in the methods that have both. The methods disagree on it if two put it in opposite orders, each by more than any stated margin, and it's otherwise too close to tell if one is within that margin. Signs are counted likewise. A percentage is null where the mean size is within the margin. Agreement between methods doesn't show that they're right.", "quantities": [{"quantity": "the threshold at 0 K of dissociative attachment, with the electron on what is lost, in eV", "methods_and_checks": ["A threshold is the least energy that an electron has to bring for the parts at rest, with no barrier or resonance calculated, and a negative one means that the step gives out energy. Single points in PySCF, in a triple-zeta basis with diffuse functions (quadruple zeta for CCSD(T)), on ωB97X-D3(BJ) structures, with a shared spin–orbit shift and, unless the value is vertical, zero-point energy. A member may never have been made. Each ion has the lowest form that any start reached. Other isomers weren't searched for, and may lie lower. Thresholds of attachment aren't checked against measurements."], "members": [{"member": "e⁻ + SnO → Sn + O⁻", "note": "One determinant may give only part of the spin–orbit lowering of the free Sn, so thresholds that produce it may be too high.", "ωB97M-V": 3.77, "PBE0-D3(BJ)": 3.77, "r²SCAN-D4": 3.95, "B2GP-PLYP-D3(BJ)": 4.14, "CCSD(T)": 4.09}, {"member": "e⁻ + SnOI → SnI + O⁻", "ωB97M-V": 1.86, "PBE0-D3(BJ)": 1.95, "r²SCAN-D4": 2.07, "B2GP-PLYP-D3(BJ)": 1.87, "CCSD(T)": 1.93}, {"member": "e⁻ + SnOI2 → SnI2 + O⁻", "ωB97M-V": 0.98, "PBE0-D3(BJ)": 1.06, "r²SCAN-D4": 1.23, "B2GP-PLYP-D3(BJ)": 1.18, "CCSD(T)": 1.28}], "agreement": {"margin": 0.05, "all methods": {"on_each_member's_sign": {"agree": 3, "disagree": 0}, "on_each_pair's_order": {"agree": 3, "disagree": 0}}, "PBE0-D3(BJ) against ωB97M-V": {"on_each_member's_sign": {"agree": 3, "disagree": 0}, "on_each_pair's_order": {"agree": 3, "disagree": 0}, "mean_difference": 0.0567, "mean_absolute_difference_as_percent_of_the_mean_size": 2.6, "mean_absolute_difference_in_changes_between_members_as_percent_of_their_mean_size": 3.2}, "r²SCAN-D4 against ωB97M-V": {"on_each_member's_sign": {"agree": 3, "disagree": 0}, "on_each_pair's_order": {"agree": 3, "disagree": 0}, "mean_difference": 0.213, "mean_absolute_difference_as_percent_of_the_mean_size": 9.7, "mean_absolute_difference_in_changes_between_members_as_percent_of_their_mean_size": 2.5}, "B2GP-PLYP-D3(BJ) against ωB97M-V": {"on_each_member's_sign": {"agree": 3, "disagree": 0}, "on_each_pair's_order": {"agree": 3, "disagree": 0}, "mean_difference": 0.193, "mean_absolute_difference_as_percent_of_the_mean_size": 8.8, "mean_absolute_difference_in_changes_between_members_as_percent_of_their_mean_size": 12.9}, "CCSD(T) against ωB97M-V": {"on_each_member's_sign": {"agree": 3, "disagree": 0}, "on_each_pair's_order": {"agree": 3, "disagree": 0}, "mean_difference": 0.23, "mean_absolute_difference_as_percent_of_the_mean_size": 10.4, "mean_absolute_difference_in_changes_between_members_as_percent_of_their_mean_size": 9.0}}}, {"quantity": "the threshold at 0 K of dissociative ionisation, in eV", "methods_and_checks": ["A threshold is the least energy that an electron has to bring for the parts at rest, with no barrier or resonance calculated, and a negative one means that the step gives out energy. Single points in PySCF, in a triple-zeta basis with diffuse functions (quadruple zeta for CCSD(T)), on ωB97X-D3(BJ) structures, with a shared spin–orbit shift and, unless the value is vertical, zero-point energy. A member may never have been made. Each ion has the lowest form that any start reached. Other isomers weren't searched for, and may lie lower. The check that follows covers only the members that are marked as within it. On 16 measured thresholds of dissociative ionisation (of halomethanes, three hydrides and three carbonyls), ωB97M-V is off by a mean of 0.25 eV (2.1%), which passes the limit of 3% that was set beforehand, as do its trends."], "members": [{"member": "e⁻ + SnO → Sn⁺ + O + 2 e⁻", "ωB97M-V": 12.28, "PBE0-D3(BJ)": 12.29, "r²SCAN-D4": 12.69, "B2GP-PLYP-D3(BJ)": 12.57, "CCSD(T)": 12.61}, {"member": "e⁻ + SnOI → SnI⁺ + O + 2 e⁻", "ωB97M-V": 10.36, "PBE0-D3(BJ)": 10.34, "r²SCAN-D4": 10.62, "B2GP-PLYP-D3(BJ)": 10.18, "CCSD(T)": 10.3}, {"member": "e⁻ + SnOI2 → SnI2⁺ (rearranged) + O + 2 e⁻", "note": "SnI2⁺ has 1 new I–I contact at a bonding distance (3.15 Å). So this value isn't comparable with an intact ion's.", "ωB97M-V": 11.2, "PBE0-D3(BJ)": 11.05, "r²SCAN-D4": 11.37, "B2GP-PLYP-D3(BJ)": 11.21, "CCSD(T)": 11.43}], "agreement": {"margin": 0.05, "all methods": {"on_each_member's_sign": {"agree": 3, "disagree": 0}, "on_each_pair's_order": {"agree": 3, "disagree": 0}}, "PBE0-D3(BJ) against ωB97M-V": {"on_each_member's_sign": {"agree": 3, "disagree": 0}, "on_each_pair's_order": {"agree": 3, "disagree": 0}, "mean_difference": -0.0533, "mean_absolute_difference_as_percent_of_the_mean_size": 0.5, "mean_absolute_difference_in_changes_between_members_as_percent_of_their_mean_size": 8.3}, "r²SCAN-D4 against ωB97M-V": {"on_each_member's_sign": {"agree": 3, "disagree": 0}, "on_each_pair's_order": {"agree": 3, "disagree": 0}, "mean_difference": 0.28, "mean_absolute_difference_as_percent_of_the_mean_size": 2.5, "mean_absolute_difference_in_changes_between_members_as_percent_of_their_mean_size": 12.5}, "B2GP-PLYP-D3(BJ) against ωB97M-V": {"on_each_member's_sign": {"agree": 3, "disagree": 0}, "on_each_pair's_order": {"agree": 3, "disagree": 0}, "mean_difference": 0.04, "mean_absolute_difference_as_percent_of_the_mean_size": 1.4, "mean_absolute_difference_in_changes_between_members_as_percent_of_their_mean_size": 24.5}, "CCSD(T) against ωB97M-V": {"on_each_member's_sign": {"agree": 3, "disagree": 0}, "on_each_pair's_order": {"agree": 3, "disagree": 0}, "mean_difference": 0.167, "mean_absolute_difference_as_percent_of_the_mean_size": 1.8, "mean_absolute_difference_in_changes_between_members_as_percent_of_their_mean_size": 20.3}}}, {"quantity": "the threshold at 0 K of dissociative attachment, with the electron on what remains, in eV", "methods_and_checks": ["A threshold is the least energy that an electron has to bring for the parts at rest, with no barrier or resonance calculated, and a negative one means that the step gives out energy. Single points in PySCF, in a triple-zeta basis with diffuse functions (quadruple zeta for CCSD(T)), on ωB97X-D3(BJ) structures, with a shared spin–orbit shift and, unless the value is vertical, zero-point energy. A member may never have been made. Each ion has the lowest form that any start reached. Other isomers weren't searched for, and may lie lower. Thresholds of attachment aren't checked against measurements."], "members": [{"member": "e⁻ + SnO → Sn⁻ + O", "ωB97M-V": 4.13, "PBE0-D3(BJ)": 3.89, "r²SCAN-D4": 4.08, "B2GP-PLYP-D3(BJ)": 4.39, "CCSD(T)": 4.24}, {"member": "e⁻ + SnOI → SnI⁻ + O", "ωB97M-V": 1.86, "PBE0-D3(BJ)": 1.8, "r²SCAN-D4": 1.97, "B2GP-PLYP-D3(BJ)": 1.8, "CCSD(T)": 1.79}, {"member": "e⁻ + SnOI2 → SnI2⁻ + O", "ωB97M-V": 0.51, "PBE0-D3(BJ)": 0.52, "r²SCAN-D4": 0.76, "B2GP-PLYP-D3(BJ)": 0.71, "CCSD(T)": 0.76}], "agreement": {"margin": 0.05, "all methods": {"on_each_member's_sign": {"agree": 3, "disagree": 0}, "on_each_pair's_order": {"agree": 3, "disagree": 0}}, "PBE0-D3(BJ) against ωB97M-V": {"on_each_member's_sign": {"agree": 3, "disagree": 0}, "on_each_pair's_order": {"agree": 3, "disagree": 0}, "mean_difference": -0.0967, "mean_absolute_difference_as_percent_of_the_mean_size": 4.8, "mean_absolute_difference_in_changes_between_members_as_percent_of_their_mean_size": 6.9}, "r²SCAN-D4 against ωB97M-V": {"on_each_member's_sign": {"agree": 3, "disagree": 0}, "on_each_pair's_order": {"agree": 3, "disagree": 0}, "mean_difference": 0.103, "mean_absolute_difference_as_percent_of_the_mean_size": 6.3, "mean_absolute_difference_in_changes_between_members_as_percent_of_their_mean_size": 8.3}, "B2GP-PLYP-D3(BJ) against ωB97M-V": {"on_each_member's_sign": {"agree": 3, "disagree": 0}, "on_each_pair's_order": {"agree": 3, "disagree": 0}, "mean_difference": 0.133, "mean_absolute_difference_as_percent_of_the_mean_size": 8.0, "mean_absolute_difference_in_changes_between_members_as_percent_of_their_mean_size": 8.8}, "CCSD(T) against ωB97M-V": {"on_each_member's_sign": {"agree": 3, "disagree": 0}, "on_each_pair's_order": {"agree": 3, "disagree": 0}, "mean_difference": 0.0967, "mean_absolute_difference_as_percent_of_the_mean_size": 6.6, "mean_absolute_difference_in_changes_between_members_as_percent_of_their_mean_size": 8.8}}}]}